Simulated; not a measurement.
{"formula": "Na2MgUTe4", "space_group": "P2/m", "property": "magnetic ground state among collinear orders", "method": {"name": "r²SCAN+rVV10", "program": "dft", "known_error": "On compounds of Ce, Yb and the actinides in our tests, it told rightly whether a magnet has a net moment or is an antiferromagnet in 29 of 41, and gave moments to 30 of 43 that have no magnetic order. Its competing phases and elements may have used any of our builds. Put on one zero, their energies agreed within 0.13 meV per atom in nine of ten, but about one magnetic run in fifty ended in another state."}, "notes": ["The moments are spins alone, and a site's is that within a sphere whose radius is about 0.4 of its atom's shortest bond.", "A label such as Te1 counts that element's sites, in the structure's order.", "The values with spin–orbit coupling rest on a further run, with no atom moved and the spins started along c. All the others leave it out. A small change in an actinide's spin doesn't show that the coupling matters little.", "The polarisation is averaged over about 0.1 eV.", "A partly filled 5f shell has several states in r²SCAN, and a calculation can end in one that is up to 0.1 eV per atom above the lowest, with another gap and another ranking of the magnetic orders. In our tests, r²SCAN's volumes for metals with moments on uranium ran from 4% too small to 7% too large.", "The moments on uranium are the spins alone, without the orbital moment, which opposes the spin and is usually as large or larger. The real moments on uranium, and their order, may be quite different, and in many such metals they vanish.", "r²SCAN+rVV10 can give a metal moments that are too large, or that the real one lacks, and can choose the wrong order."], "caution": "Some of these results are doubtful; see the notes after them.", "structure": {"cell": {"a": 7.468, "b": 4.385, "c": 7.836, "beta": 109.05}, "sites": [["Na", "1a", 0, 0, 0], ["Na", "1e", 0.5, 0.5, 0], ["Mg", "1f", 0, 0.5, 0.5], ["U", "1g", 0.5, 0, 0.5], ["Te", "2m", 0.236, 0, 0.7243], ["Te", "2n", 0.2523, 0.5, 0.2633]], "relaxed_in": "r²SCAN+rVV10", "starting_structure": "a calculated one from the Alexandria database"}, "values": {"magnetic_order": "ferromagnetic", "kind_of_order_is_decided_in_this_method": false, "net_moment_μB_per_formula_unit": 2.0, "magnetisation_T": 0.096, "site_moments_μB": {"U": 2.21, "Te1": -0.07, "Te2": -0.08}, "spin_polarisation_at_fermi_level_percent": 100, "whole_band_gap_of_the_insulating_spin_eV": 2.03, "with_spin_orbit": {"sizes_of_spin_moments_μB": {"U": 2.05}, "net_spin_moment_μB_per_formula_unit": 1.93}, "without_it_on_the_same_k_points": {"sizes_of_spin_moments_μB": {"U": 2.19}, "net_spin_moment_μB_per_formula_unit": 2.0}, "list_of_orders": [{"order": "spins opposed in none of the U–U pairs at 4.38 Å, all at 7.47 Å and none at 7.84 Å", "energy_meV_per_magnetic_atom": -5.7}, {"order": "spins opposed in none of the U–U pairs at 4.38 Å, none at 7.47 Å and all at 7.84 Å", "energy_meV_per_magnetic_atom": -4.3}, {"order": "parallel spins", "energy_meV_per_magnetic_atom": 0}, {"order": "spins opposed in all of the U–U pairs at 4.38 Å, none at 7.47 Å and none at 7.84 Å", "energy_meV_per_magnetic_atom": 3.0}]}, "ground_state": {"method": "r²SCAN+rVV10", "program": "dft", "energy_above_hull_meV_per_atom": 19}, "notes_on_the_results": {"notes": ["By their coarse meshes of k-points, the list's energies can be several meV off.", "The magnetic order is undecided, since the lowest states are too close to rank with confidence. One of them has opposed spins and no net moment, and the values are for another.", "This is the lowest state found from nine collinear starts. The list's distances and energies, per U, are from rougher runs with fewer k-points, on the structure relaxed from parallel spins. With the two compared states relaxed and with the full k-points, the best other state lies 1.9 meV per U higher. The list leaves out further states, from +3.1 up.", "It is a half-metal, with its gap in the minority spin. DFT can miss strong correlation in the 5f bands of uranium, so the real states at the Fermi level may be quite different."]}}